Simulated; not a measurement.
{"property": "local vibrational modes of a defect", "host": "bulk 2H-WSe₂", "formula": "WSe2", "defect": "N on a site of Se paired with Nb on a site of W", "symbol": "N_Se–Nb_W", "charge": "-1", "space_group_of_the_host": "P6_3/mmc", "series": ["Local modes of N on a site of Se paired with another defect, in bulk 2H-WSe₂", "Local modes of N_Se–Nb_W in bulk 2H-WSe₂, by charge", "Local modes of N_Se–Nb_W(-1) across hosts"], "method": "Every value is calculated by DFT, and not measured, in the plane-wave PAW program VASP 6.6.1, and is in the meta-GGA r²SCAN unless it's under another method's name. The cell has 72 sites, on the measured lattice (Schutte et al., Journal of Solid State Chemistry, 1987, doi:10.1016/0022-4596(87)90057-0), with one mean-value k-point, a cutoff of 500 eV and the PAW files N_GW_new, Nb_sv_GW, Se_GW and W_sv_GW. Its charge has a uniform background, and its forces no correction for that. Each run began with a rough one in PBEsol, from neutral atoms, whose mismatch in charge can set off a BRMIX warning there. The form and spin that it starts from were the lowest at this charge in HSE06, in a search of many sites, shapes and spins in our DFT code, on an earlier build, in which this charge is stable for some Fermi levels. That leaves out states whose carrier spreads into the host's bands. Such a search misses a lower form in about 4% of cases. r²SCAN relaxed that start, and moved the light atom (N#1) by ±0.02 Å along three axes. The other force constants began as the perfect supercell's in r²SCAN, with guessed springs for new bonds. Those that a local mode needs were then calculated, by further moves along it, until at least 95% of it lay along calculated moves. That analysis is by our own code. To compare methods, the screened hybrid HSE06 and the GGAs PBEsol and RPBE were each set to relax the defect in that cell, and to move it there along the highest of those modes, up to three (only the highest of a degenerate set), allowing for a small change in their shape. All keep that one lattice. Each method's own would change its values. There is no dispersion term, spin–orbit coupling, temperature or zero-point expansion of the lattice.", "lab_check": "For modes of heavier atoms, r²SCAN passed a check against 45 measured lines in semiconductors, with none in an oxide. It found no mode for one. Its harmonic values of the rest were 2.0% off on average and 9% at worst, and its changes between defects in one host were 8% off, with the right sign in 269 of the 270 that were over 3%. HSE06 was about 2% off, and PBEsol and RPBE 3 to 4% too low. Over both H and heavier atoms, 45 isotope shifts were 4.6% off. Most of the measured lines were read in abstracts, reviews and tables, and no mode in a gap of the host's bands was among them.", "known_error": "In 95 defects in oxides, nitrides and other crystals with wide gaps, a cell of about twice this size changed local modes by 0.5% on average and 2.6% at most, but for one that relaxed otherwise. A 2×2×2 k-mesh changed those of about 120 defects by 0.2% on average and 3% at most. Harder PAW files at 950 eV changed 115 defects' modes by 0.5% on average and 7% at most. Moving every atom changed three defects' by at most 0.2%. A mode near a band's edge can count as local in one cell and not in another, and one can be missed if it's weakly localised, above all in a gap, or if it lies mostly on a displaced neighbour. Under 1,000 cm⁻¹ HSE06's values, which come from its forces, are now and then rough. ", "definitions": "A local mode here lies outside the perfect crystal's phonon bands (over 1% above their top, or in a gap and 2.5% clear of them), and has at least 30% of its kinetic energy on the light atoms and their neighbours. The defect's other atoms may have modes of their own, which are given apart, and only where they were calculated and lie over 2% above the bands. The point group is that of the atoms within about 3 Å of the defect, to 0.05 Å. Modes that it makes degenerate are given as one, at their mean, since the cell's shape and its k-points can split them, and can lower the point group too. Wavenumbers are harmonic unless they're called anharmonic, and are for each element's commonest isotope. Whether a mode shows in infrared absorption or Raman scattering isn't calculated. A light atom's force constants and own wavenumbers are with every other atom held, along its three principal axes, and aren't lines of a spectrum. Its quartiles are those of the wavenumbers among which its kinetic energy along that axis is shared once all atoms move. Inside the host's bands these are rough, since they rest mostly on the perfect crystal's force constants, and are no sharp lines. A small v is a vacancy.", "structure_in_r²SCAN": {"shape": "One Nb lies on a 6-fold site of W, with 1 N at 2.05 Å, 5 Se at 2.58 to 2.60 Å and 4 W at 3.08 to 3.30 Å. One N lies 0.73 Å from a 3-fold site of Se, with 2 W at 1.99 Å and 1 Nb at 2.05 Å. Those two atoms are 2.05 Å apart.", "point_group": "Cs", "atoms_Å": {"N#1": "0.000 0.000 0.000", "W#2": "1.506 -0.885 -0.961", "W#3": "-0.013 1.746 -0.964", "Nb#4": "-1.573 -0.909 -0.945"}, "largest_force_left_eV/Å": 0.007}, "electrons_in_r²SCAN": {"net_spin_μB": 1, "moments_in_the_atoms'_spheres_μB": {"N#1": 0.17, "Nb#4": 0.06}, "least_gap_within_one_spin_at_the_k_point_eV": 0.65, "energies_of_other_net_spins_above_it_unrelaxed_eV": {"3 μB": 1.73}}, "top_of_the_host's_phonon_bands_in_r²SCAN": "313 cm⁻¹, from the force constants of a perfect cell of 120 sites. Those lack the long-range field of the longest longitudinal optical waves, which may lie higher, or in a gap. Without that field a gap among the optical bands can also close, and a mode in it then isn't listed.", "local_modes": [{"r²SCAN_wavenumber_cm⁻¹": 596, "degeneracy": 1, "lies": "90% above the host's phonon bands", "shares_of_its_kinetic_energy": {"N#1": 0.95, "W#2": 0.02}, "moves_for_a_longest_of_1": {"N#1": "-0.46 -0.23 0.86"}, "changes_of_bonds_with_those_moves": {"N#1–W#2": 0.7, "N#1–W#3": 0.65}, "direction_of_N#1's_move": "31° from the c axis", "isotopes_in_r²SCAN": [{"change": "¹⁵N in place of ¹⁴N at N#1", "wavenumber_cm⁻¹": 577, "shift_cm⁻¹": -19.0}], "by_method_cm⁻¹": {"r²SCAN": 596, "HSE06": 602, "PBEsol": 586, "RPBE": 575}, "methods'_range_as_%_of_their_mean": 4.6}, {"r²SCAN_wavenumber_cm⁻¹": 564, "degeneracy": 1, "lies": "80% above the host's phonon bands", "shares_of_its_kinetic_energy": {"N#1": 0.96}, "moves_for_a_longest_of_1": {"N#1": "-0.71 0.68 -0.19"}, "changes_of_bonds_with_those_moves": {"N#1–W#2": 0.77, "N#1–W#3": -0.72, "N#1–Nb#4": -0.36}, "direction_of_N#1's_move": "79° from the c axis", "isotopes_in_r²SCAN": [{"change": "¹⁵N in place of ¹⁴N at N#1", "wavenumber_cm⁻¹": 546, "shift_cm⁻¹": -18.3}], "by_method_cm⁻¹": {"r²SCAN": 564, "HSE06": 559, "PBEsol": 567, "RPBE": 551}, "methods'_range_as_%_of_their_mean": 3.0}, {"r²SCAN_wavenumber_cm⁻¹": 562, "degeneracy": 1, "lies": "79% above the host's phonon bands", "shares_of_its_kinetic_energy": {"N#1": 0.94, "Nb#4": 0.04}, "moves_for_a_longest_of_1": {"N#1": "0.54 0.71 0.46", "Nb#4": "-0.06 -0.04 -0.04"}, "changes_of_bonds_with_those_moves": {"N#1–W#2": 0.14, "N#1–W#3": -0.4, "N#1–Nb#4": 1.02}, "direction_of_N#1's_move": "63° from the c axis", "isotopes_in_r²SCAN": [{"change": "¹⁵N in place of ¹⁴N at N#1", "wavenumber_cm⁻¹": 544, "shift_cm⁻¹": -17.9}], "by_method_cm⁻¹": {"r²SCAN": 562, "HSE06": 568, "PBEsol": 555, "RPBE": 543}, "methods'_range_as_%_of_their_mean": 4.5}], "light_atoms_in_r²SCAN": [{"atom": "N#1", "neighbours_Å": {"W#2": 1.994, "W#3": 1.995, "Nb#4": 2.048}, "principal_axes": [{"axis": "-0.55 -0.27 0.79", "force_constant_eV/Å²": 17.4, "own_wavenumber_cm⁻¹": 582, "quartiles_cm⁻¹": [600, 600, 600]}, {"axis": "-0.52 0.85 -0.07", "force_constant_eV/Å²": 15.9, "own_wavenumber_cm⁻¹": 555, "quartiles_cm⁻¹": [560, 560, 560]}, {"axis": "-0.66 -0.45 -0.61", "force_constant_eV/Å²": 15.3, "own_wavenumber_cm⁻¹": 546, "quartiles_cm⁻¹": [560, 560, 560]}]}], "bonds_by_method_Å": {"mean from N#1 to W#2 and W#3": {"r²SCAN": 1.994, "HSE06": 1.989, "PBEsol": 1.992, "RPBE": 2.007}}, "host_crystal": {"primitive_cell_Å": ["3.2820 0.0000 0.0000", "-1.6410 2.8423 0.0000", "0.0000 0.0000 12.9600"], "supercell_matrices": {"72 sites": [[-2, 2, 0], [-4, -2, 0], [1, 0, 1]]}}, "run_times": ["r²SCAN relaxation, force constants and local modes, in VASP, in the small cell (72 atoms): 2,845 s on 32 vCPUs (AMD EPYC).", "HSE06 relaxation and displacements, in VASP, in the small cell (72 atoms): 14,730 s on 32 vCPUs (AMD EPYC).", "PBEsol relaxation and displacements, in VASP, in the small cell (72 atoms): 714 s on 32 vCPUs (Intel Xeon).", "RPBE relaxation and displacements, in VASP, in the small cell (72 atoms): 704 s on 32 vCPUs (Intel Xeon).", "r²SCAN single point at another spin, in VASP, in the small cell (72 atoms): 208 s on 32 vCPUs (Intel Xeon)."]}